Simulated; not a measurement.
{"formula": "SrGe5Br12", "space_group": "C2/m", "property": "effective masses", "method": {"name": "r²SCAN+rVV10 without spin–orbit coupling or phonons, as the bare bands' conductivity masses, averaged over each edge's carriers at 300 K", "program": "The DFT code and BoltzTraP2 26.3.1", "known_error": "In our tests against HSE06 with spin–orbit coupling, r²SCAN's mean masses were 8% off for the electrons of 12 semiconductors and 13% off for the holes of nine, which were mostly too light."}, "notes": ["The layers lie in the ab plane.", "A carrier's mass is the harmonic mean over directions.", "The distance to the next band is the least at one k-point, among the states within 0.1 eV of the edge.", "Values are capped at 50 mₑ. A heavier mass is only rough, and the interpolation's noise can make it far too light.", "The calculated cell is nearly 3 copies of a smaller one. That folds the bands, so the next band can be the same one, brought from another wavevector.", "The remaining notes are on the crystal's structure and ground state.", "The gap of a halide in r²SCAN+rVV10 is typically 25 to 35% too narrow, by our tests."], "values": {"electron_mass_mₑ": 0.49, "electron_masses_by_direction_mₑ": {"along b": 0.33, "along a": 0.33, "normal to the ab plane": "over 50"}, "electron_mass_within_layers_mₑ": 0.33, "electron_density_of_states_mass_mₑ": 0.99, "effective_density_of_conduction_states_at_300_K_per_cm3": 2.5e+19, "distance_to_the_next_conduction_band_eV": 0.86, "hole_mass_mₑ": 2.9, "hole_masses_by_direction_mₑ": {"at 25° from [10−1]": 2.6, "at 8° from [101]": 2.8, "along b": 3.3}, "hole_mass_within_layers_mₑ": 2.9, "hole_density_of_states_mass_mₑ": 6.6, "effective_density_of_valence_states_at_300_K_per_cm3": 4.3e+20, "distance_to_the_next_valence_band_eV": 0.01}, "structure": {"cell": {"a": 7.063, "b": 12.235, "c": 12.833, "beta": 100.57}, "sites": [["Sr", "2a", 0, 0, 0], ["Ge", "2d", 0, 0.5, 0.5], ["Ge", "4g", 0, 0.3333, 0], ["Ge", "4h", 0, 0.167, 0.5], ["Br", "4i", 0.1256, 0, 0.3742], ["Br", "4i", 0.3129, 0, 0.8694], ["Br", "8j", 0.125, 0.3329, 0.3764], ["Br", "8j", 0.2217, 0.1783, 0.1305]], "relaxed_in": "r²SCAN+rVV10", "starting_structure": "a calculated one from the Alexandria database"}, "ground_state": {"method": "r²SCAN+rVV10", "program": "dft", "energy_above_hull_meV_per_atom": 31, "magnetic_order": "none"}, "notes_on_the_results": {"notes": ["Electrons: 0.33 mₑ along b, 0.33 along a and 520 normal to the ab plane, with a harmonic mean of 0.49. Within the layers the harmonic mean is 0.33. Their density-of-states mass, with all bands and valleys, is 0.99 mₑ. At the edge's own wavevector, the next band lies 0.95 eV higher. Among the states within 0.1 eV of the edge, that vertical distance falls to about 0.86 eV."]}, "run_times": {"this_property": ["r²SCAN+rVV10 single point with band energies, 6 runs (18 atoms, 24 k-points): from 17 s (bands at 34 k-points) to 63 s (bands at 320 k-points) on 16 vCPUs (Intel Xeon), summing to 3.8 min.", "BoltzTraP2, band interpolation and Boltzmann transport (18 atoms, 6 bands, 739 irreducible k-points): 27 s on 4 vCPUs (AMD EPYC).", "Together these used 62 vCPU-minutes."]}}